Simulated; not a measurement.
{"reaction": "SnCl4 → SnCl3 + Cl", "what": "Loss of Cl from tin tetrachloride as a radical, in the gas", "about": "Each species is calculated as one uncharged molecule in vacuum, in its lowest form found, whatever its form in a real solid, liquid or vapour. Molecules are chosen to fill series, and some have never been made.", "series": ["Loss of Cl from MCl4 as a radical, in the gas", "Loss of X from SnCl3X as a radical, in the gas", "Loss of X from SnX4 as a radical, in the gas", "Loss of Cl from SnCl3Z as a radical, in the gas", "Loss of Cl from SnClZ3 as a radical, in the gas", "Loss of Cl from SnClₙMe₄₋ₙ as a radical, in the gas", "Loss of Cl from SnClₙ(OH)₄₋ₙ as a radical, in the gas", "Loss of Cl from SnClₙF₄₋ₙ as a radical, in the gas", "Loss of Cl from SnClₙ(NH2)₄₋ₙ as a radical, in the gas", "Loss of Cl from SnClₙ(NMe2)₄₋ₙ as a radical, in the gas", "Loss of Cl from SnClₙ(OiPr)₄₋ₙ as a radical, in the gas", "Loss of Cl from SnClₙH₄₋ₙ as a radical, in the gas", "Loss of Cl from SnClₙ as a radical, in the gas"], "method": {"program": "The DFT code, in Gaussian basis sets, with all electrons and scalar relativity (X2C).", "structures": "Shapes, conformers and spins were searched with the learned potential OrbMol-v2. The lowest few of each spin were then relaxed in PBE0-D3(BJ), which also gave the harmonic vibrations. That used x2c-TZVPPall on C and H, and the energies' basis on other atoms.", "energies": "Single points on those structures, each with a search for lower electronic states, in x2c-TZVPPall (quadruple zeta from K on) with added diffuse functions, and with no counterpoise correction. Open shells are unrestricted, and so is a singlet where that lowers it. Each species has the spin that is lowest in ωB97M-V, which is the main method. ωB97M(2) is a double hybrid.", "CCSD(T)": "On restricted Hartree–Fock orbitals, in x2c-TZVPPall, plus MP2's change on going to x2c-QZVPPall with added diffuse functions. Hf to Hg instead have cc-pwCVTZ-PP and cc-pwCVQZ-PP, with core potentials. The valence is correlated, with any shells just under it, and the rest is frozen. It isn't extrapolated to a complete basis.", "thermal_terms": "An ideal gas at 1 bar, of rigid rotors with PBE0-D3(BJ)'s unscaled harmonic vibrations. The entropy of modes under about 100 cm⁻¹ is damped by Grimme's formula. Only one conformer counts, so entropies and free energies of floppy molecules are rough. All the methods share these terms, and the spin–orbit shift.", "charges_and_bond_orders": "Intrinsic charges and spin populations come from the DFT code's own form of intrinsic atomic orbitals, and bond orders are Wiberg–Mayer indices in similar orbitals.", "spin_orbit_coupling": "Its shift is that of self-consistent two-component PBE0, in a triple-zeta basis with spin–orbit core potentials on heavy atoms. A light degenerate radical has its first-order lowering instead, and a free F, Cl or Br atom has its hydride's shift plus that lowering (an atom's from the DFT code's built-in PBE atom)."}, "check_against_measurements": "On 36 measured main-group bond enthalpies (nearly all to H, halogens or alkyls, and none of them to Ga or In), ωB97M-V is off by a mean of 10 kJ/mol (3.1%), and passes the marks that were set beforehand. Its changes between like molecules are 18% off, and 40 of the 40 clear ones have the right sign. The other methods' mean errors are PBE0-D3(BJ) 4.7% on 39, r²SCAN-D4 5.4% on 39, ωB97M(2) 3.3%, CCSD(T) 3.3% on 38. Cases that the two ωB97M functionals were probably fitted to don't count for those.", "check_of_the_search": "Of 139 random reactions that were searched again, with 2.5 times the effort and other random starts, 0 of 263 species and 2 of 32 saddles came out over 4 kJ/mol lower. The largest fall in a barrier was 41 kJ/mol (13%). The reaction enthalpies moved by a mean of 0.1 kJ/mol (0.04%). That leaves out 1 whose repeat hadn't ended.", "products_less_reactants": {"enthalpy_at_298_K_kJ_per_mol": {"ωB97M-V": 348.8, "PBE0-D3(BJ)": 341.0, "r²SCAN-D4": 339.5, "ωB97M(2)": 352.1, "CCSD(T)": 346.0}, "agreement": "The 5 values agree on its sign. They span 13 kJ/mol, or 4% of ωB97M-V's.", "its_parts_kJ_per_mol": {"ωB97M-V electronic energy": 355.0, "spin–orbit shift": -3.8, "PBE0-D3(BJ) zero-point energy": -4.4, "heating to 298 K": 2.1}, "PBE0-D3(BJ)_entropy_at_298_K_J_per_mol_K": 149, "ωB97M-V_Gibbs_energy_at_1_bar_kJ_per_mol": {"298 K": 304, "500 K": 274, "700 K": 243}, "D3(BJ)_dispersion's_part_of_PBE0's_value_kJ_per_mol": 6.7}, "the_broken_bond_in_PBE0-D3(BJ)": {"ligand": "Cl", "distances_Å": {"Sn–Cl": 2.29}, "bond_order": 0.85, "relaxed_force_constant_N_per_m": 251, "ligand's_intrinsic_charge_e": -0.33, "ligand's_Bader_charge_e": -0.52, "electronic_energy_to_part_the_unrelaxed_fragments_kJ_per_mol": 350, "their_relaxation_afterwards_kJ_per_mol": {"the rest": -5, "the ligand": 0}}, "ceilings_on_the_rate": {"method": "A rough ceiling, as no path was searched: the equilibrium constant, times the rate at which the two products would rejoin if every collision of hard spheres 5 Å across did so, and at most kT/h. A barrier to rejoining, a change of spin or the need to line up makes the real rate lower, perhaps by powers of ten. It's the forward rate alone, in the high-pressure limit, so a small molecule at a reactor's pressure can be far slower, and a surface far faster. The rates aren't checked against measurements, and an error of 10 kJ/mol changes one 8-fold at 300 °C. The methods share their entropies, whose error can be tenfold too, and isn't in the spread.", "200 °C": {"log10_of_the_rate_per_s": {"ωB97M-V": -20.8, "PBE0-D3(BJ)": -19.9, "r²SCAN-D4": -19.8, "ωB97M(2)": -21.2, "CCSD(T)": -20.5}, "spread_across_methods_in_powers_of_ten": 1.4, "in_ωB97M-V": {"set_by": "the products' parting", "ΔH_kJ_per_mol": 349, "log10_of_the_prefactor_of_exp(−ΔH/RT)_per_s": 17.7}}, "300 °C": {"log10_of_the_rate_per_s": {"ωB97M-V": -14.1, "PBE0-D3(BJ)": -13.4, "r²SCAN-D4": -13.3, "ωB97M(2)": -14.4, "CCSD(T)": -13.9}, "spread_across_methods_in_powers_of_ten": 1.1, "in_ωB97M-V": {"set_by": "the products' parting", "ΔH_kJ_per_mol": 349, "log10_of_the_prefactor_of_exp(−ΔH/RT)_per_s": 17.7}}, "400 °C": {"log10_of_the_rate_per_s": {"ωB97M-V": -9.4, "PBE0-D3(BJ)": -8.8, "r²SCAN-D4": -8.7, "ωB97M(2)": -9.7, "CCSD(T)": -9.2}, "spread_across_methods_in_powers_of_ten": 1.0, "in_ωB97M-V": {"set_by": "the products' parting", "ΔH_kJ_per_mol": 349, "log10_of_the_prefactor_of_exp(−ΔH/RT)_per_s": 17.6}}}, "species": [{"species": "SnCl4", "name": "tin tetrachloride", "formula": "Cl4Sn", "spin": "singlet", "starts_relaxed": {"by the learned potential": 16, "by DFT, until clearly higher": 3}, "in_PBE0-D3(BJ)": {"bonds_to_the_centre": [{"ligand": "Cl", "count": 4, "distances_Å": {"Sn–Cl": 2.289}, "bond_order": 0.85, "relaxed_force_constant_N_per_m": 251, "ligand's_intrinsic_charge_e": -0.33}], "angles_degrees": {"Cl–Sn–Cl": [109, 110]}, "centre's_charge_e": {"intrinsic": 1.31, "Bader": 2.07}, "dipole_moment_D": 0.0, "highest_filled_level_eV": -9.78, "orbital_gap_eV": 6.59, "zero_point_energy_kJ_per_mol": 12.7, "entropy_at_298_K_J_per_mol_K": 364, "strongest_harmonic_infrared_bands_[cm⁻¹,km/mol]": [[123, 30], [403, 194]], "atoms_Å": "Sn 0.000 0.000 0.000; Cl -1.517 -1.010 -1.386; Cl 2.059 0.006 -1.000; Cl -0.657 2.154 0.410; Cl 0.115 -1.151 1.976"}}, {"species": "SnCl3", "name": "tin trichloride", "formula": "Cl3Sn", "spin": "doublet", "⟨S²⟩_in_ωB97M-V": 0.755, "starts_relaxed": {"by the learned potential": 16, "by DFT, until clearly higher": 3}, "in_PBE0-D3(BJ)": {"bonds_to_the_centre": [{"ligand": "Cl", "count": 3, "distances_Å": {"Sn–Cl": 2.331}, "bond_order": 0.89, "relaxed_force_constant_N_per_m": 207, "ligand's_intrinsic_charge_e": -0.33}], "angles_degrees": {"Cl–Sn–Cl": [108]}, "centre's_charge_e": {"intrinsic": 1.0, "Bader": 1.58}, "centre's_intrinsic_spin_population": 0.59, "dipole_moment_D": 1.97, "highest_filled_level_eV": -7.72, "orbital_gap_eV": 2.65, "zero_point_energy_kJ_per_mol": 8.3, "entropy_at_298_K_J_per_mol_K": 348, "strongest_harmonic_infrared_bands_[cm⁻¹,km/mol]": [[118, 6], [345, 10], [366, 146]], "atoms_Å": "Sn 0.000 0.000 0.000; Cl -1.473 1.237 1.317; Cl 0.089 1.012 -2.099; Cl 2.119 0.175 0.958"}}, {"species": "Cl", "name": "chlorine atom", "formula": "Cl", "smiles": "[Cl]", "spin": "doublet", "⟨S²⟩_in_ωB97M-V": 0.752}], "run_times": ["search over shapes, conformers and spins, with the learned potential OrbMol-v2, 2 runs (4 to 5 atoms): 18 to 23 s each on 4 vCPUs (AMD EPYC).", "PBE0-D3(BJ) relaxations and vibrations, in the DFT code, 3 runs (1 to 5 atoms): 5 to 277 s each on 4 vCPUs (AMD EPYC, Intel Xeon).", "single points in four functionals, with PBE0's charges and bond orders, in the DFT code, 3 runs (1 to 5 atoms): 7 to 46 s each on 4 vCPUs (AMD EPYC, Intel Xeon).", "PBE0 single points without and with spin–orbit coupling, in the DFT code, 3 runs (2 to 5 atoms): 3 to 43 s each on 4 vCPUs (AMD EPYC).", "CCSD(T) in a triple-zeta basis, and MP2 in a quadruple-zeta one, in the DFT code, 2 runs (4 to 5 atoms): 21 to 57 s each on 8 vCPUs (AMD EPYC).", "CCSD(T) in a triple-zeta basis, and MP2 in a quadruple-zeta one, in the DFT code (1 atoms): 4 s on 4 vCPUs (AMD EPYC).", "PBE0-D3(BJ) single points of the two unrelaxed fragments, in the DFT code (4 atoms): 8 s on 4 vCPUs (AMD EPYC)."]}